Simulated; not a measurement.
{"molecule": "Zr(CF3)Cl3", "what": "How trichloro(trifluoromethyl)zirconium ionises, takes up an electron and breaks into ions, in the gas", "formula": "CCl3F3Zr", "ligands": {"CF3": "trifluoromethyl"}, "about": "Each species is calculated as one molecule in vacuum, in its lowest form found. Molecules are chosen to fill series, and some have never been made.", "series": ["The ions of M(CF3)Cl3, in the gas", "The ions of ZrCl3X, in the gas", "Ions by the loss of CF3 from M(CF3)Cl3, in the gas", "Ions by the loss of X from ZrCl3X, in the gas", "Ions by the loss of Cl from M(CF3)Cl3, in the gas", "Ions by the loss of Cl from ZrCl3X, in the gas"], "method": {"program": "PySCF 2.15.1, with density fitting. Our own code converges most of its orbitals, by direct minimisation, moves the atoms, and does some of its sums in a faster order.", "structures": "Relaxed in ωB97X-D3(BJ) and def2-TZVP (def2-SVP on C and H past 12 atoms), with core potentials beyond Kr, and with diffuse s and p functions for an anion. Differences of its forces gave the harmonic vibrations. Hirshfeld's charges and spins rest on spherical, spin-restricted Hartree–Fock atoms in their ground configurations, with fractional fillings.", "search": "A neutral's shapes, conformers and spins were searched with the learned potential OrbMol-v2, and then with DFT. Each ion was relaxed in its likely spins, first in def2-SVP, from the neutral's structure, from forms that the potential proposed and, with up to 8 atoms, from stretched and bent ones. It's the lowest form that any start reached, even if its bonds changed. Other isomers weren't searched for, and may lie lower. For Zr(CF3)Cl3⁺, a low form with other bonds that the search had passed over was then tried in ωB97M-V. Whatever its spin, such a further form is given only if, with the shared terms, it's over 0.05 eV below the first in ωB97M-V, and below it in another functional too.", "energies": "Differences of single points on those structures, with all electrons and scalar relativity (X2C), in x2c-TZVPPall with diffuse s, p and d functions (on H, x2c-TZVPall with a diffuse s). Each electronic state is the lowest found in ωB97X-D3(BJ), and the other methods start from it. Open shells are unrestricted, and so is a singlet where that was found to lower it. The main method is ωB97M-V, whose VV10 term is added after convergence, and B2GP-PLYP is a double hybrid. Each species has the spin that is lowest in ωB97M-V, unless all three other functionals put another lower. PBE0, and r²SCAN more so, tend to spread a hole or an extra electron too widely, which makes such ions too stable. An anion counts only if it holds its electron, in ωB97M-V and at its own structure, since the energy of one that doesn't depends on the basis.", "shared_terms": "Every method's value includes the same spin–orbit shift, from two-component X2C with Boettger's screening, in a split-valence basis, with 30% exact and 70% non-collinear Slater exchange, whose spin part is scaled where a transition metal's spin would otherwise change. In tests that scaling itself lowered a state by up to 0.14 eV (2% of an ionisation energy), and which states had it isn't recorded. The shift can also miss much of a degenerate level's lowering, which matters most in small radicals of heavy metals. Adiabatic values and thresholds are for 0 K, with the same unscaled zero-point energies. Vertical ones have none. An affinity is positive where the anion lies below the neutral.", "neutrals_whose_search_was_refined_in_PBE0-D3(BJ)_in_dft": ["Zr(CF3)Cl3", "ZrCl3", "CF3"]}, "checks_against_measurements": ["On 24 measured vertical ionisation energies of transition metals' compounds (d⁰ and d¹⁰ halides and oxides, metallocenes and two carbonyls), ωB97M-V is off by a mean of 0.22 eV (2.3%), which passes the limit of 5% that was set beforehand, as do its trends. It had no case like this one, so this counts as unchecked.", "On 23 measured adiabatic ionisation energies of transition metals' compounds (small oxides, carbonyls, Cp compounds and three monofluorides), ωB97M-V is off by a mean of 0.22 eV (2.9%), which passes the limit of 5% that was set beforehand, as do its trends. It had no case like this one, so this counts as unchecked.", "On 36 measured adiabatic electron affinities of transition metals' compounds (mostly oxides and carbonyls, with only two halides), ωB97M-V is off by a mean of 0.20 eV (9.8%), which passes the limit of 12% that was set beforehand, as do its trends. It had no case like this one, so this counts as unchecked.", "On 14 measured vertical detachment energies (two thirds of them of metal halides' closed-shell anions), ωB97M-V is off by a mean of 0.13 eV (2.7%), but that is too few to judge. It gave no value for 1 more. Its mean signed error is -2.0%, and its largest is 0.22 eV. Its differences between related molecules are 17% off, and 5 of the 5 that are clearly not zero have the right sign. The other methods' mean errors are PBE0-D3(BJ) 11.1% on 14, r²SCAN-D4 15.0% on 14, B2GP-PLYP-D3(BJ) 5.4% on 14, CCSD(T) 1.2% on 14.", "On 16 measured thresholds of dissociative ionisation (of halomethanes, three hydrides and three carbonyls), ωB97M-V is off by a mean of 0.25 eV (2.1%), which passes the limit of 3% that was set beforehand, as do its trends. It had no case like this one, so this counts as unchecked.", "Vertical affinities and the other thresholds have no check of their own."], "check_of_the_search": "120 of these molecules, of up to 25 atoms, were drawn at random and calculated again from other starts, with twice the search. Of 63 main-group ones, 59 kept their ionisation energies and adiabatic affinity within 0.05 eV (about 0.5% of an ionisation energy), and in 1 a value changed by over 0.2 eV or only one search found the ion. Of 57 with a transition metal, 54 kept their ionisation energies and adiabatic affinity within 0.05 eV (about 0.5% of an ionisation energy), and in none a value changed by over 0.2 eV or only one search found the ion.", "check_in_a_second_code": "Psi4 1.11 repeated ωB97M-V's single points for 56 small molecules drawn at random, from its own first guess and with no search for the electronic state. Of 99 adiabatic ionisation energies and affinities, 88 agree within 0.02 eV (about 0.2% of an ionisation energy, or 1% of an affinity), and 9 differ by over 0.1 eV. In 8 of those Psi4's total energies are the higher, as they would be if it stopped in a higher state. The median difference is 0.3 meV. ", "doubts": ["Some of these results are doubtful; see the notes after them."], "ionisation": {"vertical_ionisation_energy": {"eV": {"ωB97M-V": 11.19, "PBE0-D3(BJ)": 10.97, "r²SCAN-D4": 10.65, "B2GP-PLYP-D3(BJ)": 11.12}, "agreement": "They agree on its sign, and span 0.54 eV (5% of ωB97M-V's).", "of_which_eV": {"spin–orbit": 0.0}}, "adiabatic_ionisation_energy": {"the_ion_is": "rearranged", "eV": {"ωB97M-V": 9.66, "PBE0-D3(BJ)": 9.5, "r²SCAN-D4": 9.38, "B2GP-PLYP-D3(BJ)": 9.54}, "agreement": "They agree on its sign, and span 0.28 eV (3% of ωB97M-V's).", "of_which_eV": {"zero-point": 0.0, "spin–orbit": 0.0}}, "the_ion's_relaxation_from_the_neutral's_structure_in_ωB97M-V_eV": -1.53, "the_orbital_that_is_emptied_in_ωB97M-V": {"percent_on": {"F 2p": 39, "C 2p": 22, "Zr 4d": 16, "C 2s": 10, "Cl 3p": 4, "beyond the free atoms' filled and partly filled shells": 4}, "rms_radius_Å": 1.6, "without_that_electron_it_is_a": "doublet"}, "notes": ["Zr(CF3)Cl3⁺ has 1 new Zr–F contact at a bonding distance (2.19 Å).", "A spectrum is unlikely to show the adiabatic value, since that form is so unlike the neutral, and a barrier may lie between them.", "In the search's def2-SVP, the lowest form with the neutral's bonds is a doublet 0.5 eV higher, which may not be a minimum."]}, "attachment": {"vertical_electron_affinity": {"eV": {"ωB97M-V": 1.56, "PBE0-D3(BJ)": 1.51, "r²SCAN-D4": 1.35, "B2GP-PLYP-D3(BJ)": 1.42}, "agreement": "They agree on its sign, and span 0.21 eV (13% of ωB97M-V's).", "of_which_eV": {"spin–orbit": 0.01}}, "adiabatic_electron_affinity": {"eV": {"ωB97M-V": 2.11, "PBE0-D3(BJ)": 1.98, "r²SCAN-D4": 1.92, "B2GP-PLYP-D3(BJ)": 1.96}, "agreement": "They agree on its sign, and span 0.19 eV (9% of ωB97M-V's).", "of_which_eV": {"zero-point": 0.03, "spin–orbit": 0.0}}, "anion's_vertical_detachment_energy": {"eV": {"ωB97M-V": 2.61, "PBE0-D3(BJ)": 2.52, "r²SCAN-D4": 2.38, "B2GP-PLYP-D3(BJ)": 2.47}, "agreement": "They agree on its sign, and span 0.23 eV (9% of ωB97M-V's).", "of_which_eV": {"spin–orbit": 0.0}}, "the_ion's_relaxation_from_the_neutral's_structure_in_ωB97M-V_eV": -0.52, "the_extra_electron's_orbital_in_the_relaxed_anion_in_ωB97M-V": {"percent_on": {"Zr 4d": 75, "Cl 3p": 10, "Zr 5s": 5, "beyond the free atoms' filled and partly filled shells": 7}, "rms_radius_Å": 1.6, "without_that_electron_it_is_a": "singlet"}}, "breaking": {"a_threshold_is": "The least energy that an electron has to bring, for two parts at rest in their lowest forms. An ion can appear later than that, since no barrier or rate of breaking is calculated, and attachment happens only at the molecule's resonances, which aren't calculated either. A negative threshold means that the step gives out energy. To break a bond into neutrals or an ion pair, an electron usually has to excite the molecule first, which can take several eV more than the energy given. Only the breaks that are listed were calculated, and another, such as one within a ligand or the loss of H2 or HX, may need less.", "breaks": [{"parts": [{"species": "ZrCl3", "name": "zirconium trichloride", "spins": {"ZrCl3": "doublet", "ZrCl3⁺": "singlet", "ZrCl3⁻": "singlet"}, "in_ωB97M-V_eV": {"adiabatic ionisation energy": 7.89, "adiabatic electron affinity": 1.42}}, {"species": "CF3", "name": "trifluoromethyl radical", "spins": {"CF3": "doublet", "CF3⁺": "singlet", "CF3⁻": "singlet"}, "in_ωB97M-V_eV": {"adiabatic ionisation energy": 8.91, "adiabatic electron affinity": 1.84}}], "thresholds": [{"bond dissociation energy at 0 K": "Zr(CF3)Cl3 → ZrCl3 + CF3", "eV": {"ωB97M-V": 2.82, "PBE0-D3(BJ)": 2.66, "r²SCAN-D4": 2.66, "B2GP-PLYP-D3(BJ)": 2.78}, "agreement": "They agree on its sign, and span 0.16 eV (6% of ωB97M-V's).", "of_which_eV": {"zero-point": -0.03, "spin–orbit": 0.0}}, {"dissociative ionisation": "e⁻ + Zr(CF3)Cl3 → ZrCl3⁺ + CF3 + 2 e⁻", "eV": {"ωB97M-V": 10.71, "PBE0-D3(BJ)": 10.47, "r²SCAN-D4": 10.43, "B2GP-PLYP-D3(BJ)": 10.61}, "agreement": "They agree on its sign, and span 0.28 eV (3% of ωB97M-V's).", "of_which_eV": {"zero-point": -0.01, "spin–orbit": 0.0}, "dissociation_energy_of_Zr(CF3)Cl3⁺_into_these_in_ωB97M-V_eV": 1.05}, {"dissociative ionisation": "e⁻ + Zr(CF3)Cl3 → ZrCl3 + CF3⁺ + 2 e⁻", "eV": {"ωB97M-V": 11.74, "PBE0-D3(BJ)": 11.74, "r²SCAN-D4": 11.78, "B2GP-PLYP-D3(BJ)": 11.85}, "agreement": "They agree on its sign, and span 0.11 eV (1% of ωB97M-V's).", "of_which_eV": {"zero-point": 0.04, "spin–orbit": 0.0}, "dissociation_energy_of_Zr(CF3)Cl3⁺_into_these_in_ωB97M-V_eV": 2.08}, {"dissociative attachment": "e⁻ + Zr(CF3)Cl3 → ZrCl3⁻ + CF3", "eV": {"ωB97M-V": 1.41, "PBE0-D3(BJ)": 1.37, "r²SCAN-D4": 1.38, "B2GP-PLYP-D3(BJ)": 1.48}, "agreement": "They agree on its sign, and span 0.11 eV (8% of ωB97M-V's).", "of_which_eV": {"zero-point": -0.05, "spin–orbit": 0.0}, "dissociation_energy_of_Zr(CF3)Cl3⁻_into_these_in_ωB97M-V_eV": 3.51}, {"dissociative attachment": "e⁻ + Zr(CF3)Cl3 → ZrCl3 + CF3⁻", "eV": {"ωB97M-V": 0.99, "PBE0-D3(BJ)": 1.16, "r²SCAN-D4": 1.15, "B2GP-PLYP-D3(BJ)": 1.13}, "agreement": "They agree on its sign, and span 0.17 eV (17% of ωB97M-V's).", "of_which_eV": {"zero-point": -0.11, "spin–orbit": 0.0}, "dissociation_energy_of_Zr(CF3)Cl3⁻_into_these_in_ωB97M-V_eV": 3.1}, {"ion pair": "e⁻ + Zr(CF3)Cl3 → ZrCl3⁺ + CF3⁻ + e⁻", "eV": {"ωB97M-V": 8.88, "PBE0-D3(BJ)": 8.98, "r²SCAN-D4": 8.93, "B2GP-PLYP-D3(BJ)": 8.96}, "agreement": "They agree on its sign, and span 0.10 eV (1% of ωB97M-V's).", "of_which_eV": {"zero-point": -0.09, "spin–orbit": 0.0}}]}, {"parts": [{"species": "Zr(CF3)Cl2", "name": "dichloro(trifluoromethyl)zirconium", "notes": ["No intact minimum of Zr(CF3)Cl2 was found: in ωB97X-D3(BJ) it relaxed to a form with a broken C–F bond (3.27 Å)."]}, {"species": "Cl", "name": "chlorine atom", "spins": {"Cl": "doublet", "Cl⁺": "triplet", "Cl⁻": "singlet"}, "in_ωB97M-V_eV": {"adiabatic ionisation energy": 12.99, "adiabatic electron affinity": 3.59}}]}], "notes": ["Some or all of the channels that give an ion of Zr(CF3)Cl2 are missing here, and they may need much less than those given."]}, "structures": [{"species": "Zr(CF3)Cl3", "spin": "singlet", "in_ωB97X-D3(BJ)": {"parts": [{"part": "Zr", "count": 1, "Hirshfeld_charge_e": 0.66}, {"part": "CF3", "count": 1, "distances_Å": {"Zr–C": 2.277}, "Hirshfeld_charge_e": -0.22}, {"part": "Cl", "count": 3, "distances_Å": {"Zr–Cl": 2.307}, "Hirshfeld_charge_e": -0.14}], "angles_degrees": {"C–Zr–Cl": [106], "Cl–Zr–Cl": [113]}, "zero_point_energy_eV": 0.452, "harmonic_wavenumbers_cm⁻¹": "38 49 56 85 98 99 105 112 259 404 451 452 498 500 715 1086 1088 1201", "atoms_Å": "Zr 0.000 0.000 0.000; F -2.494 -0.159 1.750; C -1.485 0.730 1.564; F -0.904 0.921 2.775; F -2.061 1.908 1.214; Cl 1.617 1.639 -0.143; Cl 0.821 -2.000 0.804; Cl -1.219 -0.242 -1.944"}}, {"species": "Zr(CF3)Cl3⁺", "spin": "doublet", "⟨S²⟩_in_ωB97M-V": 0.75, "starts_relaxed": {"by the learned potential": 20, "by DFT": 9}, "in_ωB97X-D3(BJ)": {"parts": [{"part": "Zr", "count": 1, "Hirshfeld_charge_e": 0.81, "Hirshfeld_spin": 0.01}, {"part": "CF3", "count": 1, "distances_Å": {"Zr–C": 3.505}, "Hirshfeld_charge_e": 0.35, "Hirshfeld_spin": 0.99}, {"part": "Cl", "count": 3, "distances_Å": {"Zr–Cl": 2.266}, "Hirshfeld_charge_e": -0.06, "Hirshfeld_spin": 0.0}], "angles_degrees": {"C–Zr–Cl": [97, 100, 123], "Cl–Zr–Cl": [111, 112]}, "zero_point_energy_eV": 0.451, "harmonic_wavenumbers_cm⁻¹": "20 32 34 75 85 104 109 114 225 440 443 484 486 497 656 776 1249 1446", "atoms_Å": "Zr 0.000 0.000 0.000; F -2.524 -0.119 3.435; C -1.494 0.565 3.120; F -1.519 1.803 3.429; F -1.348 0.483 1.653; Cl 1.847 1.269 0.335; Cl 0.466 -2.208 0.200; Cl -1.026 0.489 -1.958"}}, {"species": "Zr(CF3)Cl3⁻", "spin": "doublet", "⟨S²⟩_in_ωB97M-V": 0.75, "starts_relaxed": {"by the learned potential": 20, "by DFT": 8}, "in_ωB97X-D3(BJ)": {"parts": [{"part": "Zr", "count": 1, "Hirshfeld_charge_e": 0.38, "Hirshfeld_spin": 0.83}, {"part": "CF3", "count": 1, "distances_Å": {"Zr–C": 2.33}, "Hirshfeld_charge_e": -0.44, "Hirshfeld_spin": 0.06}, {"part": "Cl", "count": 2, "distances_Å": {"Zr–Cl": 2.41}, "Hirshfeld_charge_e": -0.31, "Hirshfeld_spin": 0.03}, {"part": "Cl", "count": 1, "distances_Å": {"Zr–Cl": 2.42}, "Hirshfeld_charge_e": -0.33, "Hirshfeld_spin": 0.04}], "angles_degrees": {"C–Zr–Cl": [96, 97, 122], "Cl–Zr–Cl": [107, 130]}, "zero_point_energy_eV": 0.419, "harmonic_wavenumbers_cm⁻¹": "40 42 62 81 84 89 137 142 238 328 354 364 494 495 689 981 988 1155", "atoms_Å": "Zr 0.000 0.000 0.000; F -2.585 0.163 1.790; C -1.491 0.956 1.515; F -0.934 1.202 2.752; F -2.043 2.169 1.152; Cl 1.684 1.718 0.152; Cl 1.112 -2.105 0.436; Cl -1.614 -0.422 -1.739"}}], "notes_on_the_results": {"doubts": ["The methods disagree on the spin of ZrCl3⁻: the triplet is lower in PBE0-D3(BJ), by up to 0.02 eV. The relaxed ZrCl3⁻ is taken as the singlet in every method.", "In the reference determinant of B2GP-PLYP-D3(BJ), ZrCl3⁻ is a mixture of spins (⟨S²⟩ is 0.62, against 0.00 for a pure singlet), which makes B2GP-PLYP-D3(BJ) less sure."]}, "run_times": ["ωB97X-D3(BJ) relaxations of a neutral species, with its vibrations, and its single points in four functionals and with spin–orbit coupling, and its ions at that structure, its Hartree–Fock orbitals and its dipole in small fields, in PySCF (8 atoms): 842 s on 8 vCPUs (AMD EPYC).", "search over the ions' shapes, conformers and spins, with the learned potential OrbMol-v2, 3 runs (4 to 8 atoms): 17 to 21 s each on 4 vCPUs (AMD EPYC, Intel Xeon).", "ωB97X-D3(BJ) relaxations of a cation, with its vibrations, and its single points in four functionals and with spin–orbit coupling, in PySCF, 2 runs (8 atoms): 432 to 2,269 s each on 8 vCPUs (AMD EPYC).", "ωB97X-D3(BJ) relaxations of an anion, with its vibrations, and its single points in four functionals and with spin–orbit coupling, in PySCF (8 atoms): 1,279 s on 8 vCPUs (AMD EPYC).", "ωB97X-D3(BJ) relaxations of a neutral species, with its vibrations, and its single points in four functionals and with spin–orbit coupling, and its ions at that structure, its Hartree–Fock orbitals and its dipole in small fields, in PySCF, 3 runs (1 to 4 atoms): 20 to 479 s each on 4 vCPUs (AMD EPYC).", "ωB97X-D3(BJ) relaxations of a cation, with its vibrations, and its single points in four functionals and with spin–orbit coupling, in PySCF, 3 runs (1 to 4 atoms): 14 to 255 s each on 4 vCPUs (AMD EPYC).", "ωB97X-D3(BJ) relaxations of an anion, with its vibrations, and its single points in four functionals and with spin–orbit coupling, in PySCF, 3 runs (1 to 4 atoms): 13 to 1,141 s each on 4 vCPUs (AMD EPYC).", "search over shapes, conformers and spins, with the learned potential OrbMol-v2 (7 atoms): 28 s on 4 vCPUs (AMD EPYC).", "ωB97X-D3(BJ) relaxations of a neutral species, in PySCF (7 atoms): 713 s on 8 vCPUs (AMD EPYC)."]}